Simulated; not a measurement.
{"formula": "Pb2SnCl6", "space_group": "P4_2/mnm", "property": "effective masses", "method": {"name": "r²SCAN+rVV10 without spin–orbit coupling or phonons, as the bare bands' conductivity masses, averaged over each edge's carriers at 300 K", "program": "The DFT code and BoltzTraP2 26.3.1", "known_error": "Without spin–orbit coupling, masses in compounds of Tl, Pb, Bi, Po or At can be far off, and in our tests on two lead chalcogenides were about four times the measured ones or more."}, "notes": ["A carrier's mass is the harmonic mean over directions.", "The distance to the next band is the least at one k-point, among the states within 0.1 eV of the edge.", "Spin–orbit coupling on its heavy atoms can change the masses markedly.", "The remaining notes are on the crystal's structure and ground state.", "Without spin–orbit coupling, the gap in r²SCAN+rVV10 of a halide of Tl or Pb is typically about 10% too narrow.", "With spin–orbit coupling a gap in r²SCAN+rVV10 is usually too narrow, so it needn't be nearer the real one than the gap without."], "structure": {"cell": {"a": 6.676, "c": 13.097}, "sites": [["Pb", "4e", 0, 0, 0.3337], ["Sn", "2a", 0, 0, 0], ["Cl", "4f", 0.2981, 0.2981, 0], ["Cl", "8j", 0.3033, 0.3033, 0.3359]], "relaxed_in": "r²SCAN+rVV10", "starting_structure": "a calculated one from the Alexandria database"}, "values": {"electron_mass_mₑ": 0.63, "electron_masses_by_direction_mₑ": {"in the ab plane": 1.0, "along c": 0.36}, "electron_density_of_states_mass_mₑ": 1.1, "effective_density_of_conduction_states_at_300_K_per_cm3": 2.9e+19, "conduction_bottom_at": "Γ", "distance_to_the_next_conduction_band_eV": 0.0, "hole_mass_mₑ": 2.0, "hole_masses_by_direction_mₑ": {"in the ab plane": 1.7, "along c": 3.1}, "hole_density_of_states_mass_mₑ": 2.3, "effective_density_of_valence_states_at_300_K_per_cm3": 8.6e+19, "valence_top_at": "Γ", "distance_to_the_next_valence_band_eV": 0.0}, "ground_state": {"method": "r²SCAN+rVV10", "program": "dft", "energy_above_hull_meV_per_atom": 84, "magnetic_order": "none"}, "notes_on_the_results": {"notes": ["Two bands meet at the conduction bottom, to within 5 meV."]}, "run_times": {"this_property": ["r²SCAN+rVV10 single point with band energies, 6 runs (18 atoms, 16 k-points): from 11 s (bands at 18 k-points) to 48 s (bands at 320 k-points) on 16 vCPUs (Intel Xeon), summing to 3.0 min.", "BoltzTraP2, band interpolation and Boltzmann transport (18 atoms, 8 bands, 523 irreducible k-points): 10 s on 4 vCPUs (AMD EPYC).", "Together these used 49 vCPU-minutes."]}}